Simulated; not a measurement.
{"material": "amorphous Nb₀.₆Ta₀.₄O₂.₅ on Si", "family": "amorphous insulators on silicon, germanium and other cubic channels", "design": {"channel": "Si", "host": "Nb", "guest": "Ta", "share": 0.4, "nitrogen": 0}, "what": "one periodic stack of partly crystallised Nb₀.₆Ta₀.₄O₂.₅ and Si(001), with two interfaces", "formula": "Nb18Ta12O91Si88", "method": "A stack is periodic, with two abrupt interfaces on Si(001), and has no native oxide, interlayer, hydrogen or fixed charge. The insulator has just enough extra anions to take the electrons of the faces' cut bonds. The insulator was melted and quenched between the faces by the learned potential PET-MAD, with every mass set to 25 u, under restraints that keep the channel whole, its back bonds free of anions, the anions apart and the film unpolarised. Then r²SCAN relaxed it for up to about eight steps at one k-point, with the channel's inner planes held, and lined up the two sides by the potentials at their atoms. The insulator's edges are medians over 6 cells of the glass alone, which PET-MAD quenched and r²SCAN relaxed. They are from PBE0 with 1/ε∞ of exact exchange, in one snapshot of PET-MAD's zero-point and 300 K vibrations. The channel's edges are HSE06's at r²SCAN's lattice, with the valence edge raised as spin–orbit coupling raises r²SCAN's. The code is our DFT code, but for the channel's lattice and spin–orbit shift and the glass's ε∞, which are VASP's.", "check_against_measurements": {"summary": "This method failed its check, against internal photoemission from one group on 12 channels and photoemission from seven groups on silicon. Between channels, a change in the insulator's conduction edge over the channel's valence edge was 0.68 eV off (root mean square), where 0.5 was allowed and predicting no change gives 0.70. A change of insulator was 0.69 eV off for electrons, against 0.64, and 0.87 for holes, against 0.92. Without silica, both were about twice as far off as predicting no change. Against internal photoemission, the conduction edges of insulators other than silica lay 0.5 eV too low on silicon, on average, and 0.5 eV too high on germanium. Barriers for holes were 0.7 eV too high on average, and Al₂O₃'s and HfO₂'s on silicon 0.9 to 2.3 eV too high. Nine of the alloy channels weren't compared, SiGe among them. The channel's gap, which the barrier for electrons subtracts, is unchecked, as are the density, the permittivity and the bonds.", "properties": {}}, "caveats": ["The potential feels no long-range field, and it sets where the ions near the interface end up, and so the interface's dipole. Melting eight pairs again in r²SCAN moved their mean barriers by up to 0.7 eV, and the standard errors leave that out.", "A stack has a gap if r²SCAN gives it over 0.3 eV at its one k-point. The others are averaged in, and the mean is unsound if they are the majority.", "By our own rule, a cell is partly crystallised if its cations' strongest Bragg peak is over half a perfect crystal's. Glassy ones have 0.15 to 0.4 of it, and some lie between.", "The hybrid's gaps of these glasses can miss those of real films by about 2 eV either way. Silica's is 9.9 eV against a measured 8.9 (Afanas'ev and Stesmans, 2000)."], "this_stack": {"electron_barrier_ev": 0.637, "hole_barrier_ev": 3.301, "r2scan_gap_at_one_k_point_ev": 0.986}, "mean_of_all_stacks": {"electron_barrier_ev": 0.249, "hole_barrier_ev": 3.689, "percent_with_a_gap": 60.0}, "partly_crystallised": true, "strongest_bragg_peak_of_the_cations": 0.508, "mean_atom_of_the_channel_faces": {"bonds_to_insulator_anions": 2.0, "bonds_to_insulator_cations": 0.062, "bonds_along_the_face": 0.0, "share_with_under_four_bonds": 0.0}, "largest_force_left_ev_angstrom": 0.08, "quench_ps": 14.1, "structure_from_learned_potential": {"lattice_angstrom": [[10.88, 0.0, 0.0], [0.0, 10.88, 0.0], [0.0, 0.0, 31.996]], "sites_fractional": [["Si", 0.9405, 0.9597, 0.4276], ["Si", 0.2638, 0.2709, 0.4217], ["Si", 0.9757, 0.4729, 0.4228], ["Si", 0.2709, 0.7816, 0.4262], ["Si", 0.4774, 0.9897, 0.4293], ["Si", 0.7623, 0.2739, 0.4252], ["Si", 0.5378, 0.548, 0.4277], ["Si", 0.7372, 0.7492, 0.4122], ["Si", 0.1189, 0.3721, 0.3804], ["Si", 0.371, 0.1227, 0.3834], ["Si", 0.1129, 0.8768, 0.3868], ["Si", 0.3777, 0.6328, 0.3852], ["Si", 0.6216, 0.3862, 0.3846], ["Si", 0.8643, 0.122, 0.3848], ["Si", 0.6098, 0.8856, 0.3795], ["Si", 0.8777, 0.6215, 0.3798], ["Si", 0.9955, 0.2423, 0.3405], ["Si", 0.2431, 0.9987, 0.3417], ["Si", 0.0032, 0.7499, 0.34], ["Si", 0.2512, 0.5029, 0.3417], ["Si", 0.4996, 0.2518, 0.342], ["Si", 0.7462, 0.0015, 0.3395], ["Si", 0.4952, 0.7506, 0.3388], ["Si", 0.749, 0.4978, 0.339], ["Si", 0.125, 0.125, 0.2975], ["Si", 0.375, 0.375, 0.2975], ["Si", 0.125, 0.625, 0.2975], ["Si", 0.375, 0.875, 0.2975], ["Si", 0.625, 0.125, 0.2975], ["Si", 0.875, 0.375, 0.2975], ["Si", 0.625, 0.625, 0.2975], ["Si", 0.875, 0.875, 0.2975], ["Si", 0.0, 0.0, 0.255], ["Si", 0.25, 0.25, 0.255], ["Si", 0.0, 0.5, 0.255], ["Si", 0.25, 0.75, 0.255], ["Si", 0.5, 0.0, 0.255], ["Si", 0.75, 0.25, 0.255], ["Si", 0.5, 0.5, 0.255], ["Si", 0.75, 0.75, 0.255], ["Si", 0.125, 0.375, 0.2125], ["Si", 0.375, 0.125, 0.2125], ["Si", 0.125, 0.875, 0.2125], ["Si", 0.375, 0.625, 0.2125], ["Si", 0.625, 0.375, 0.2125], ["Si", 0.875, 0.125, 0.2125], ["Si", 0.625, 0.875, 0.2125], ["Si", 0.875, 0.625, 0.2125], ["Si", 0.0, 0.25, 0.17], ["Si", 0.25, 0.0, 0.17], ["Si", 0.0, 0.75, 0.17], ["Si", 0.25, 0.5, 0.17], ["Si", 0.5, 0.25, 0.17], ["Si", 0.75, 0.0, 0.17], ["Si", 0.5, 0.75, 0.17], ["Si", 0.75, 0.5, 0.17], ["Si", 0.125, 0.125, 0.1275], ["Si", 0.375, 0.375, 0.1275], ["Si", 0.125, 0.625, 0.1275], ["Si", 0.375, 0.875, 0.1275], ["Si", 0.625, 0.125, 0.1275], ["Si", 0.875, 0.375, 0.1275], ["Si", 0.625, 0.625, 0.1275], ["Si", 0.875, 0.875, 0.1275], ["Si", 0.0001, 0.9992, 0.083], ["Si", 0.2504, 0.2496, 0.0836], ["Si", 0.9984, 0.5006, 0.0852], ["Si", 0.2494, 0.7514, 0.0855], ["Si", 0.4983, 0.0024, 0.0849], ["Si", 0.7499, 0.2495, 0.0844], ["Si", 0.5009, 0.4993, 0.0831], ["Si", 0.7503, 0.7494, 0.0835], ["Si", 0.1208, 0.3739, 0.0424], ["Si", 0.3769, 0.1266, 0.0402], ["Si", 0.1267, 0.8719, 0.0409], ["Si", 0.3728, 0.6283, 0.0422], ["Si", 0.6259, 0.3719, 0.04], ["Si", 0.8745, 0.1257, 0.0403], ["Si", 0.6223, 0.8765, 0.0424], ["Si", 0.8762, 0.6237, 0.0407], ["Si", 0.9808, 0.2697, 0.9973], ["Si", 0.2718, 0.979, 0.9993], ["Si", 0.0222, 0.7267, 0.998], ["Si", 0.2246, 0.5222, 0.0027], ["Si", 0.5212, 0.2295, 0.9956], ["Si", 0.7242, 0.0214, 0.9998], ["Si", 0.4759, 0.775, 0.0002], ["Si", 0.7748, 0.4746, 0.9988], ["O", 0.122, 0.9465, 0.7176], ["O", 0.96, 0.7241, 0.493], ["O", 0.126, 0.5531, 0.821], ["O", 0.256, 0.2647, 0.6623], ["O", 0.0184, 0.2022, 0.867], ["O", 0.5329, 0.7165, 0.7707], ["Nb", 0.8671, 0.8566, 0.5088], ["O", 0.9677, 0.7853, 0.9557], ["O", 0.0021, 0.9853, 0.9084], ["O", 0.8153, 0.335, 0.6444], ["Nb", 0.1218, 0.1107, 0.9133], ["O", 0.9982, 0.188, 0.6515], ["Ta", 0.7858, 0.929, 0.6643], ["O", 0.7084, 0.2544, 0.5588], ["O", 0.7394, 0.0839, 0.6403], ["Nb", 0.3601, 0.3825, 0.9165], ["Nb", 0.2633, 0.4392, 0.8175], ["O", 0.5322, 0.0499, 0.4715], ["Nb", 0.2277, 0.6833, 0.8691], ["Ta", 0.0354, 0.7789, 0.6034], ["Ta", 0.282, 0.0074, 0.8158], ["O", 0.3357, 0.9222, 0.7621], ["O", 0.2595, 0.4953, 0.8806], ["O", 0.3738, 0.8835, 0.4401], ["O", 0.8775, 0.3729, 0.9847], ["O", 0.0398, 0.5109, 0.4666], ["O", 0.4806, 0.2777, 0.5142], ["O", 0.7346, 0.0133, 0.5245], ["O", 0.537, 0.7227, 0.9568], ["Ta", 0.2601, 0.8243, 0.7215], ["O", 0.338, 0.8772, 0.6714], ["O", 0.703, 0.7916, 0.5241], ["O", 0.3534, 0.6724, 0.7147], ["O", 0.7189, 0.5288, 0.9557], ["O", 0.862, 0.0065, 0.7105], ["O", 0.7718, 0.7266, 0.9082], ["Ta", 0.6204, 0.6248, 0.9186], ["Nb", 0.4495, 0.5335, 0.7245], ["Nb", 0.7058, 0.2387, 0.6171], ["O", 0.5458, 0.0685, 0.5624], ["O", 0.2539, 0.2561, 0.9075], ["O", 0.9664, 0.8518, 0.7775], ["Nb", 0.0023, 0.2227, 0.8119], ["O", 0.037, 0.2128, 0.9553], ["O", 0.3624, 0.623, 0.8284], ["O", 0.3783, 0.8801, 0.986], ["O", 0.3205, 0.8408, 0.8416], ["O", 0.3921, 0.1311, 0.8086], ["Ta", 0.3696, 0.3852, 0.4888], ["Ta", 0.1457, 0.2103, 0.6205], ["O", 0.5513, 0.9219, 0.829], ["Nb", 0.9884, 0.6226, 0.6933], ["O", 0.729, 0.8645, 0.7749], ["Ta", 0.6194, 0.1537, 0.5153], ["O", 0.2556, 0.502, 0.5119], ["O", 0.2446, 0.2615, 0.4727], ["Nb", 0.1221, 0.6193, 0.5036], ["O", 0.9776, 0.638, 0.6319], ["Nb", 0.9929, 0.0031, 0.751], ["O", 0.4179, 0.4272, 0.6822], ["O", 0.017, 0.4418, 0.6889], ["Nb", 0.3402, 0.9503, 0.6188], ["O", 0.3274, 0.4661, 0.7644], ["O", 0.9817, 0.5946, 0.7535], ["Nb", 0.7076, 0.9845, 0.8148], ["O", 0.8233, 0.8543, 0.4382], ["O", 0.6311, 0.1318, 0.7942], ["O", 0.9616, 0.9837, 0.4771], ["Ta", 0.9318, 0.297, 0.6945], ["O", 0.4713, 0.2831, 0.9519], ["O", 0.5859, 0.6884, 0.8621], ["O", 0.6565, 0.3454, 0.8217], ["O", 0.7884, 0.9464, 0.8653], ["O", 0.4908, 0.5086, 0.4743], ["O", 0.1198, 0.6175, 0.9858], ["O", 0.6242, 0.1237, 0.9844], ["O", 0.7907, 0.3433, 0.7276], ["O", 0.2273, 0.0722, 0.5965], ["O", 0.6456, 0.6529, 0.4369], ["Nb", 0.4786, 0.7552, 0.8242], ["O", 0.1273, 0.061, 0.7931], ["O", 0.2935, 0.4583, 0.9635], ["O", 0.187, 0.7445, 0.7731], ["O", 0.4129, 0.3486, 0.8358], ["O", 0.1258, 0.321, 0.582], ["O", 0.5567, 0.2863, 0.639], ["O", 0.871, 0.373, 0.4347], ["O", 0.7033, 0.8723, 0.6088], ["O", 0.8422, 0.7205, 0.7014], ["O", 0.6026, 0.6058, 0.7045], ["O", 0.3734, 0.3772, 0.4272], ["O", 0.223, 0.0441, 0.8699], ["O", 0.4561, 0.2161, 0.7324], ["Nb", 0.5131, 0.2641, 0.7937], ["Ta", 0.8634, 0.8733, 0.9164], ["O", 0.267, 0.7222, 0.919], ["O", 0.0667, 0.7521, 0.8554], ["O", 0.5115, 0.4967, 0.9074], ["O", 0.9467, 0.866, 0.5597], ["O", 0.2136, 0.728, 0.4702], ["Ta", 0.689, 0.7259, 0.7354], ["Nb", 0.6195, 0.904, 0.562], ["Nb", 0.7474, 0.4213, 0.7794], ["O", 0.2144, 0.0353, 0.9572], ["O", 0.4505, 0.8651, 0.583], ["O", 0.9369, 0.8801, 0.6404], ["O", 0.886, 0.0865, 0.7977], ["O", 0.7731, 0.9577, 0.9564], ["O", 0.1602, 0.3074, 0.8054], ["Nb", 0.0453, 0.6983, 0.7962], ["O", 0.0032, 0.2025, 0.7378], ["O", 0.1227, 0.718, 0.6931], ["O", 0.9004, 0.3623, 0.804], ["O", 0.7496, 0.5922, 0.7749], ["Ta", 0.4238, 0.243, 0.6768], ["O", 0.1912, 0.8418, 0.6098], ["O", 0.563, 0.4127, 0.7579], ["O", 0.0932, 0.6657, 0.5578], ["O", 0.6551, 0.8563, 0.6942], ["O", 0.7105, 0.2256, 0.4693], ["O", 0.4212, 0.086, 0.6477]]}, "structure_after_r2scan": {"lattice_angstrom": [[10.88, 0.0, 0.0], [0.0, 10.88, 0.0], [0.0, 0.0, 31.996]], "sites_fractional": [["Si", 0.9478, 0.9575, 0.4266], ["Si", 0.2688, 0.2693, 0.4213], ["Si", 0.979, 0.469, 0.4223], ["Si", 0.2771, 0.7796, 0.4259], ["Si", 0.4818, 0.9857, 0.4306], ["Si", 0.7681, 0.2729, 0.4241], ["Si", 0.5436, 0.5449, 0.4284], ["Si", 0.741, 0.746, 0.4131], ["Si", 0.1223, 0.3697, 0.3805], ["Si", 0.3765, 0.1207, 0.3844], ["Si", 0.1174, 0.8737, 0.3867], ["Si", 0.3825, 0.6304, 0.386], ["Si", 0.6251, 0.3849, 0.3848], ["Si", 0.8679, 0.1195, 0.3847], ["Si", 0.6135, 0.8833, 0.3807], ["Si", 0.8809, 0.6195, 0.3804], ["Si", 0.9967, 0.2424, 0.34], ["Si", 0.246, 0.9989, 0.3418], ["Si", 0.0037, 0.7492, 0.3399], ["Si", 0.253, 0.5032, 0.3417], ["Si", 0.5012, 0.2521, 0.3419], ["Si", 0.7465, 0.0008, 0.3395], ["Si", 0.4967, 0.751, 0.3391], ["Si", 0.7505, 0.4981, 0.339], ["Si", 0.125, 0.125, 0.2975], ["Si", 0.375, 0.375, 0.2975], ["Si", 0.125, 0.625, 0.2975], ["Si", 0.375, 0.875, 0.2975], ["Si", 0.625, 0.125, 0.2975], ["Si", 0.875, 0.375, 0.2975], ["Si", 0.625, 0.625, 0.2975], ["Si", 0.875, 0.875, 0.2975], ["Si", 0.0, 0.0, 0.255], ["Si", 0.25, 0.25, 0.255], ["Si", 0.0, 0.5, 0.255], ["Si", 0.25, 0.75, 0.255], ["Si", 0.5, 0.0, 0.255], ["Si", 0.75, 0.25, 0.255], ["Si", 0.5, 0.5, 0.255], ["Si", 0.75, 0.75, 0.255], ["Si", 0.125, 0.375, 0.2125], ["Si", 0.375, 0.125, 0.2125], ["Si", 0.125, 0.875, 0.2125], ["Si", 0.375, 0.625, 0.2125], ["Si", 0.625, 0.375, 0.2125], ["Si", 0.875, 0.125, 0.2125], ["Si", 0.625, 0.875, 0.2125], ["Si", 0.875, 0.625, 0.2125], ["Si", 0.0, 0.25, 0.17], ["Si", 0.25, 0.0, 0.17], ["Si", 0.0, 0.75, 0.17], ["Si", 0.25, 0.5, 0.17], ["Si", 0.5, 0.25, 0.17], ["Si", 0.75, 0.0, 0.17], ["Si", 0.5, 0.75, 0.17], ["Si", 0.75, 0.5, 0.17], ["Si", 0.125, 0.125, 0.1275], ["Si", 0.375, 0.375, 0.1275], ["Si", 0.125, 0.625, 0.1275], ["Si", 0.375, 0.875, 0.1275], ["Si", 0.625, 0.125, 0.1275], ["Si", 0.875, 0.375, 0.1275], ["Si", 0.625, 0.625, 0.1275], ["Si", 0.875, 0.875, 0.1275], ["Si", 0.0002, 0.9998, 0.0837], ["Si", 0.2503, 0.2499, 0.0843], ["Si", 0.9992, 0.4999, 0.0854], ["Si", 0.2495, 0.7516, 0.0858], ["Si", 0.4991, 0.0016, 0.0854], ["Si", 0.7509, 0.2493, 0.0848], ["Si", 0.5013, 0.4994, 0.0839], ["Si", 0.7505, 0.7492, 0.0842], ["Si", 0.122, 0.3732, 0.0426], ["Si", 0.3768, 0.1272, 0.0415], ["Si", 0.1271, 0.8748, 0.0416], ["Si", 0.3744, 0.628, 0.0429], ["Si", 0.6274, 0.3738, 0.0412], ["Si", 0.8768, 0.1264, 0.0408], ["Si", 0.6245, 0.8764, 0.0428], ["Si", 0.8764, 0.6245, 0.0416], ["Si", 0.9829, 0.2695, 0.9978], ["Si", 0.274, 0.9798, 0.0008], ["Si", 0.0225, 0.7291, 0.0004], ["Si", 0.2238, 0.5248, 0.0044], ["Si", 0.5225, 0.23, 0.999], ["Si", 0.725, 0.0242, 0.0015], ["Si", 0.4765, 0.7757, 0.002], ["Si", 0.7777, 0.4742, 0.0005], ["O", 0.138, 0.9396, 0.7155], ["O", 0.9722, 0.7183, 0.4927], ["O", 0.1377, 0.5488, 0.8189], ["O", 0.268, 0.2555, 0.6628], ["O", 0.0282, 0.1989, 0.8651], ["O", 0.5516, 0.7094, 0.7701], ["Nb", 0.8821, 0.8524, 0.5071], ["O", 0.9677, 0.7888, 0.9579], ["O", 0.0074, 0.9876, 0.9103], ["O", 0.8155, 0.3026, 0.6426], ["Nb", 0.1296, 0.1128, 0.9139], ["O", 0.0159, 0.1805, 0.6484], ["Ta", 0.8008, 0.9132, 0.6625], ["O", 0.7242, 0.2555, 0.5551], ["O", 0.7523, 0.0656, 0.6392], ["Nb", 0.3637, 0.3844, 0.9194], ["Nb", 0.2764, 0.437, 0.8153], ["O", 0.5367, 0.0399, 0.4746], ["Nb", 0.2375, 0.6785, 0.8671], ["Ta", 0.0512, 0.7732, 0.601], ["Ta", 0.292, 0.0032, 0.8159], ["O", 0.3486, 0.9131, 0.762], ["O", 0.2723, 0.491, 0.8781], ["O", 0.3766, 0.8821, 0.4421], ["O", 0.8797, 0.3732, 0.9854], ["O", 0.049, 0.505, 0.4658], ["O", 0.4882, 0.2654, 0.5158], ["O", 0.7455, 0.0061, 0.5225], ["O", 0.5375, 0.7224, 0.9583], ["Ta", 0.2759, 0.8174, 0.7203], ["O", 0.3545, 0.8658, 0.6698], ["O", 0.719, 0.7856, 0.5238], ["O", 0.3706, 0.6662, 0.7148], ["O", 0.7209, 0.5301, 0.9574], ["O", 0.8751, 0.9963, 0.7087], ["O", 0.7704, 0.7335, 0.911], ["Ta", 0.6234, 0.6259, 0.9207], ["Nb", 0.4673, 0.5262, 0.7222], ["Nb", 0.705, 0.2126, 0.6111], ["O", 0.5882, 0.0729, 0.5706], ["O", 0.2575, 0.2568, 0.9083], ["O", 0.983, 0.8489, 0.7755], ["Nb", 0.0155, 0.2169, 0.81], ["O", 0.0401, 0.213, 0.9553], ["O", 0.3724, 0.62, 0.8255], ["O", 0.379, 0.8799, 0.9871], ["O", 0.3345, 0.8378, 0.8419], ["O", 0.406, 0.1231, 0.8088], ["Ta", 0.3785, 0.3772, 0.4892], ["Ta", 0.1634, 0.2052, 0.6184], ["O", 0.5681, 0.9152, 0.8273], ["Nb", 0.0026, 0.6154, 0.6902], ["O", 0.7464, 0.8568, 0.7744], ["Ta", 0.6297, 0.1506, 0.514], ["O", 0.2661, 0.4938, 0.5122], ["O", 0.2538, 0.2548, 0.4725], ["Nb", 0.1338, 0.6102, 0.5023], ["O", 0.988, 0.6335, 0.6298], ["Nb", 0.0077, 0.0, 0.7474], ["O", 0.4339, 0.42, 0.6803], ["O", 0.0187, 0.433, 0.6851], ["Nb", 0.3545, 0.9428, 0.6174], ["O", 0.3447, 0.4606, 0.7627], ["O", 0.998, 0.588, 0.7503], ["Nb", 0.7246, 0.9802, 0.8136], ["O", 0.8313, 0.8513, 0.4384], ["O", 0.6445, 0.128, 0.7945], ["O", 0.9741, 0.9798, 0.4763], ["Ta", 0.9361, 0.2865, 0.6901], ["O", 0.4686, 0.2859, 0.9557], ["O", 0.5896, 0.6831, 0.8627], ["O", 0.6689, 0.3436, 0.8201], ["O", 0.7991, 0.9452, 0.8648], ["O", 0.5017, 0.4983, 0.4752], ["O", 0.1203, 0.6211, 0.9875], ["O", 0.6243, 0.1254, 0.986], ["O", 0.8018, 0.3364, 0.726], ["O", 0.2467, 0.0674, 0.5949], ["O", 0.6499, 0.6514, 0.4389], ["Nb", 0.4909, 0.7515, 0.8229], ["O", 0.1412, 0.0587, 0.7907], ["O", 0.2881, 0.4634, 0.9633], ["O", 0.1977, 0.7384, 0.7713], ["O", 0.4264, 0.3438, 0.8326], ["O", 0.1514, 0.3213, 0.5815], ["O", 0.5624, 0.272, 0.6352], ["O", 0.8744, 0.3715, 0.4369], ["O", 0.72, 0.853, 0.6077], ["O", 0.8572, 0.7176, 0.6993], ["O", 0.6206, 0.5973, 0.7035], ["O", 0.3766, 0.377, 0.4276], ["O", 0.2287, 0.0424, 0.869], ["O", 0.4694, 0.2114, 0.7318], ["Nb", 0.5255, 0.2586, 0.7921], ["Ta", 0.8673, 0.8779, 0.9185], ["O", 0.2696, 0.7146, 0.9179], ["O", 0.0776, 0.7469, 0.853], ["O", 0.5122, 0.4972, 0.9103], ["O", 0.9623, 0.8623, 0.5588], ["O", 0.223, 0.7206, 0.4698], ["Ta", 0.7038, 0.721, 0.7345], ["Nb", 0.6383, 0.8973, 0.5613], ["Nb", 0.7606, 0.4162, 0.7773], ["O", 0.2198, 0.037, 0.9578], ["O", 0.467, 0.8677, 0.58], ["O", 0.956, 0.8732, 0.6396], ["O", 0.9005, 0.0792, 0.796], ["O", 0.7761, 0.9653, 0.9571], ["O", 0.1734, 0.3039, 0.8038], ["Nb", 0.0546, 0.6934, 0.7937], ["O", 0.0108, 0.1936, 0.7344], ["O", 0.1395, 0.7077, 0.6912], ["O", 0.9117, 0.3543, 0.8025], ["O", 0.7689, 0.5876, 0.7741], ["Ta", 0.4357, 0.2345, 0.6757], ["O", 0.2076, 0.8367, 0.608], ["O", 0.5789, 0.4076, 0.7558], ["O", 0.1059, 0.6584, 0.5568], ["O", 0.6663, 0.8487, 0.6941], ["O", 0.7147, 0.2203, 0.4682], ["O", 0.432, 0.075, 0.6489]]}, "definitions": "The barrier for holes is the channel's valence edge less the insulator's, and that for electrons is the insulator's conduction edge less the channel's. By our own rule, the glass's valence edge passes over one filled level for every 20 anions, which in oxides usually puts it 0.2 to 0.7 eV under the highest, and with nitrogen can put it further. Its conduction edge passes over up to as many empty levels that are spread over fewer than ten atoms.", "run_times": ["r²SCAN and HSE06 on the channel's crystal in our DFT code (8 atoms): 26 s on 16 vCPUs (Intel Xeon).", "melt, quench and vibrations of the glass with PET-MAD, 6 runs (98 atoms): 1,903 to 2,252 s each on 4 vCPUs (AMD EPYC).", "r²SCAN relaxation of the glass in our DFT code, 6 runs (98 atoms): 242 to 1,054 s each on 16 vCPUs (AMD EPYC, Intel Xeon).", "levels of the glass in our DFT code, once with HSE06 and twice with dielectric-dependent PBE0, 6 runs (98 atoms): 221 to 472 s each on 16 vCPUs (AMD EPYC, Intel Xeon).", "melt and quench of the insulator on the channel with PET-MAD, 10 runs (209 atoms): 807 to 1,215 s each on 16 vCPUs (AMD EPYC).", "r²SCAN relaxation of the stack in our DFT code, 10 runs (209 atoms): 118 to 696 s each on 16 vCPUs (AMD EPYC, Intel Xeon)."]}